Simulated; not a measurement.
{"formula": "LiGaO2", "space_group": "Pna2_1", "property": "formation and cohesive energy", "units": {"formation energy": "eV per atom", "cohesive energy": "eV per atom"}, "notes": ["The measured volume is a single paper's, mostly at room temperature, and other papers' can differ from it by 1 or 2%.", "These energies are for 0 K, without zero-point motion, and without spin–orbit coupling unless their method names it.", "The starting structure is a measured one from the Crystallography Open Database, with 16 atoms in the primitive cell.", "A method without structure_from relaxed the crystal itself. Its time sums all of its runs on this crystal, with any search of magnetic orders. A method with structure_from starts from that ground state, whose runs its time leaves out, and so does one with relaxed_again_from, which then relaxes the crystal by its own method. Runs on elements and free atoms, which many crystals share, are mostly left out too. Machines differ, so like runs' times can differ severalfold. K-points are counted before symmetry."], "calculated": {"the local density approximation": [{"method": "LDA", "program": "our DFT code", "notes": ["Its PAW files were made for PBE, and in tests two programs' LDA formation energies typically differed by 0.01 eV per atom, and by 0.02 in oxides."], "values": {"formation energy": -2.299}, "volume_above_measured_percent": -4.2, "vCPU_hours": 0.11, "longest_run": "Our DFT code, LDA single point with band energies (16 atoms, 72 k-points, bands at 90 k-points): 32 s on 4 vCPUs (AMD EPYC)"}], "GGAs": [{"method": "BLYP", "program": "our DFT code", "values": {"formation energy": -2.118}, "volume_above_measured_percent": 6.3, "vCPU_hours": 0.11, "longest_run": "Our DFT code, BLYP single point with band energies (16 atoms, 54 k-points, bands at 93 k-points): 35 s on 4 vCPUs (AMD EPYC)"}, {"method": "PBE", "program": "VASP 6.6.1", "values": {"formation energy": -2.01}, "volume_above_measured_percent": 4.2}, {"method": "PBE", "program": "our DFT code", "values": {"formation energy": -2.017}, "volume_above_measured_percent": 3.9, "vCPU_hours": 0.11, "longest_run": "Our DFT code, PBE single point with band energies (16 atoms, 54 k-points, bands at 93 k-points): 34 s on 4 vCPUs (Intel Xeon)"}, {"method": "PBEsol", "program": "our DFT code", "values": {"formation energy": -2.071}, "volume_above_measured_percent": 0.2, "vCPU_hours": 0.086, "longest_run": "Our DFT code, PBEsol single point with band energies (16 atoms, 54 k-points, bands at 93 k-points): 29 s on 4 vCPUs (AMD EPYC)"}, {"method": "PBEsol", "program": "VASP 6.6.1", "values": {"formation energy": -2.068}, "volume_above_measured_percent": 0.6}, {"method": "revPBE", "program": "our DFT code", "values": {"formation energy": -1.897}, "volume_above_measured_percent": 7.2, "vCPU_hours": 0.12, "longest_run": "Our DFT code, revPBE relaxation (16 atoms, 54 k-points, 7 steps): 60 s on 4 vCPUs (AMD EPYC)"}, {"method": "RPBE", "program": "our DFT code", "values": {"formation energy": -1.891}, "volume_above_measured_percent": 8.0, "vCPU_hours": 0.12, "longest_run": "Our DFT code, RPBE relaxation (16 atoms, 54 k-points, 7 steps): 70 s on 4 vCPUs (AMD EPYC)"}], "GGAs with dispersion forces": [{"method": "BEEF-vdW", "program": "VASP 6.6.1", "values": {"formation energy": -2.047}, "volume_above_measured_percent": 4.8}, {"method": "optB86b-vdW", "program": "VASP 6.6.1", "values": {"formation energy": -2.143}, "volume_above_measured_percent": 1.6}, {"method": "optB88-vdW", "program": "VASP 6.6.1", "values": {"formation energy": -2.21}, "volume_above_measured_percent": 2.1}, {"method": "PBE+D3", "program": "our DFT code", "values": {"formation energy": -2.085}, "volume_above_measured_percent": 0.6, "vCPU_hours": 0.093, "longest_run": "Our DFT code, PBE+D3 single point with band energies (16 atoms, 54 k-points, bands at 93 k-points): 32 s on 4 vCPUs (Intel Xeon)"}, {"method": "rev-vdW-DF2", "program": "VASP 6.6.1", "values": {"formation energy": -2.136}, "volume_above_measured_percent": 1.9}, {"method": "revPBE+D3", "program": "our DFT code", "values": {"formation energy": -2.029}, "volume_above_measured_percent": 0.5, "vCPU_hours": 0.071, "longest_run": "Our DFT code, revPBE+D3 relaxation (16 atoms, 54 k-points, 5 steps): 20 s on 4 vCPUs (AMD EPYC)"}, {"method": "rVV10", "program": "VASP 6.6.1", "values": {"formation energy": -2.152}, "volume_above_measured_percent": 3.4}, {"method": "vdW-DF-cx", "program": "VASP 6.6.1", "values": {"formation energy": -2.087}, "volume_above_measured_percent": 1.8}, {"method": "vdW-DF2", "program": "VASP 6.6.1", "values": {"formation energy": -2.229}, "volume_above_measured_percent": 7.1}, {"method": "vdW-DF3-opt2", "program": "VASP 6.6.1", "values": {"formation energy": -2.163}, "volume_above_measured_percent": 1.2}], "meta-GGAs": [{"method": "LAK", "program": "VASP 6.6.1", "values": {"formation energy": -2.268}, "volume_above_measured_percent": 1.9}, {"method": "MS2", "program": "VASP 6.6.1", "values": {"formation energy": -2.062}, "volume_above_measured_percent": -0.2}, {"method": "r²SCAN", "program": "our DFT code", "values": {"formation energy": -2.217, "cohesive energy": 4.74}, "volume_above_measured_percent": -0.2, "vCPU_hours": 0.1, "longest_run": "Our DFT code, r²SCAN single point (16 atoms, 240 k-points): 19 s on 4 vCPUs (Intel Xeon)"}, {"method": "r²SCAN", "program": "VASP 6.6.1", "values": {"formation energy": -2.205, "cohesive energy": 4.71}, "volume_above_measured_percent": 0.2}, {"method": "r²SCAN", "program": "ABINIT 10.8.3", "notes": ["With this program's PAW files, the formation energies of some oxides, nitrides and fluorides lay 0.04 to 0.07 eV per atom from another program's in tests."], "values": {"formation energy": -2.206}, "volume_above_measured_percent": 0.1}, {"method": "r²SCAN+D3", "program": "our DFT code", "values": {"formation energy": -2.253}, "volume_above_measured_percent": -1.7, "vCPU_hours": 0.15, "longest_run": "Our DFT code, r²SCAN+D3 relaxation (16 atoms, 54 k-points, 5 steps): 59 s on 4 vCPUs (AMD EPYC)"}, {"method": "r²SCAN+D4", "program": "our DFT code", "values": {"formation energy": -2.25}, "volume_above_measured_percent": -1.4, "vCPU_hours": 0.13, "longest_run": "Our DFT code, r²SCAN+D4 relaxation (16 atoms, 54 k-points, 5 steps): 31 s on 4 vCPUs (AMD EPYC)"}, {"method": "r²SCAN+rVV10", "program": "our DFT code", "values": {"formation energy": -2.25, "cohesive energy": 4.84}, "volume_above_measured_percent": -1.3, "vCPU_hours": 0.2, "longest_run": "Our DFT code, r²SCAN+rVV10 single point (16 atoms, 54 k-points, spin-polarised): 32 s on 4 vCPUs (AMD EPYC)"}, {"method": "SCAN", "program": "VASP 6.6.1", "values": {"formation energy": -2.203}, "volume_above_measured_percent": -0.6}], "hybrid functionals": [{"method": "B3LYP", "program": "our DFT code", "values": {"formation energy": -2.245}, "volume_above_measured_percent": 2.3, "vCPU_hours": 1.0, "longest_run": "Our DFT code, B3LYP relaxation (16 atoms, 3×3×3 k-mesh, 4 steps): 3.0 min on 16 vCPUs (Intel Xeon)"}, {"method": "HSE06", "program": "our DFT code", "values": {"formation energy": -2.115}, "volume_above_measured_percent": 0.3, "vCPU_hours": 0.72, "longest_run": "Our DFT code, HSE06 relaxation (16 atoms, 3×3×3 k-mesh, 4 steps): 1.8 min on 16 vCPUs (AMD EPYC)"}, {"method": "HSE06", "program": "VASP 6.6.1", "values": {"formation energy": -2.102}, "volume_above_measured_percent": 0.8}, {"method": "HSE06+D3", "program": "our DFT code", "values": {"formation energy": -2.182}, "volume_above_measured_percent": -3.2, "vCPU_hours": 0.57, "longest_run": "Our DFT code, HSE06+D3 relaxation (16 atoms, 24 k-points, 4 steps): 52 s on 16 vCPUs (AMD EPYC)"}, {"method": "HSEsol", "program": "our DFT code", "values": {"formation energy": -2.171}, "volume_above_measured_percent": -2.2, "vCPU_hours": 0.44, "longest_run": "Our DFT code, HSEsol relaxation (16 atoms, 3×3×3 k-mesh, 4 steps): 53 s on 16 vCPUs (AMD EPYC)"}, {"method": "PBE0", "program": "our DFT code", "values": {"formation energy": -2.127}, "volume_above_measured_percent": 0.2, "vCPU_hours": 0.48, "longest_run": "Our DFT code, PBE0 relaxation (16 atoms, 3×3×3 k-mesh, 4 steps): 58 s on 16 vCPUs (AMD EPYC)"}, {"method": "r²SCAN0", "program": "our DFT code", "values": {"formation energy": -2.265}, "volume_above_measured_percent": -2.1, "vCPU_hours": 0.41, "longest_run": "Our DFT code, r²SCAN0 relaxation (16 atoms, 3×3×3 k-mesh, 4 steps): 53 s on 16 vCPUs (AMD EPYC)"}, {"method": "r²SCANh", "program": "our DFT code", "values": {"formation energy": -2.237}, "volume_above_measured_percent": -1.0, "vCPU_hours": 0.63, "longest_run": "Our DFT code, r²SCANh relaxation (16 atoms, 3×3×3 k-mesh, 4 steps): 99 s on 16 vCPUs (AMD EPYC)"}]}, "without_a_value": [{"methods": ["AM05 in VASP"], "why": "It ran, and gave no value of this that we count. Its report says: Elemental O couldn't be calculated in AM05, so there is no formation energy."}, {"methods": ["revTPSS in VASP"], "why": "Our set-up doesn't run it."}, {"methods": ["r²SCAN-L in VASP"], "why": "Our set-up doesn't run it."}, {"methods": ["OFR2 in VASP"], "why": "Our set-up doesn't run it."}]}